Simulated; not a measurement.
{"formula": "MnSnSb", "space_group": "Fmmm", "property": "magnetic moments under pressure", "method": {"name": "r²SCAN, from cells of slightly less and more volume with the shape and atoms relaxed, at 0 K", "program": "dft", "known_error": "In our tests of r²SCAN on three strongly magnetic metals, the net moment's fall with pressure was within 12% of the measured one in two of them, but three times too small in YFe₂, and in 29 crystals whose d ln m/d ln V was 1 or more, another meta-GGA found no magnetic order in half, and typically differed by a factor of two in the rest."}, "notes": ["r²SCAN can give V, Cr or Mn moments that are too large, or that the real metal lacks, and may then make it far too soft. In one test, on ten metals in which a third or more of the atoms were of those elements and had at least 1 μB, three bulk moduli were 24 to 43% below the measured ones, and the rest within 18%.", "The values leave out spin–orbit coupling.", "The remaining notes are on the crystal's structure and ground state.", "r²SCAN puts grey tin, the reference for Sn, about 0.1 eV per atom too far below white tin, the metal (against the real difference in Mehl et al., arXiv:2010.07168). So a metal's formation energy can be about 0.1 eV too high for each Sn atom, as our fit to measured intermetallics also finds, with a wide scatter. That changes its energy above the hull only where elemental Sn is a competing phase.", "r²SCAN can give a metal moments that are too large, or that the real one lacks, and can choose the wrong order.", "r²SCAN's large moments on Mn made several metals' volumes over 5% too large in our tests."], "caution": "The crystal's structure or ground state is in some doubt; see the notes after the results.", "structure": {"cell": {"a": 5.825, "b": 9.179, "c": 9.712}, "sites": [["Mn", "8f", 0.25, 0.25, 0.25], ["Sn", "8h", 0, 0.1649, 0], ["Sb", "8i", 0, 0, 0.3403]], "relaxed_in": "r²SCAN", "starting_structure": "a calculated one, made by putting other elements into a structure from the Materials Project or the Crystallography Open Database and relaxing it with the learned potential PET-OMat"}, "values": {"log_moment_slope_with_log_volume": 0.68, "hydrostatic_bulk_modulus_GPa": 58.8}, "ground_state": {"method": "r²SCAN", "program": "dft", "energy_above_hull_meV_per_atom": 175, "magnetic_order": "antiferromagnetic"}, "notes_on_the_results": {"notes": ["With 2% less and more volume (steps of 0.02 in ln V), and the shape and atoms relaxed, in the same magnetic order, the pressure changes by +1.23 and −1.13 GPa, which is a bulk modulus of 58.8 GPa. Each 1% of volume changes a by 0.40%, b by 0.27% and c by 0.33%.", "The integral of the spin density's size, which is 1.44 μB per atom, changes by −1.40% when squeezed and by +1.33% when stretched, so d ln m/d ln V is 0.68.", "The remaining notes are on the crystal's structure and ground state.", "Against the structure on which the magnetic orders were first compared, the lowest one's relaxation strains the crystal by up to 3.6%."]}, "run_times": {"this_property": ["r²SCAN relaxation in a fixed cell, 6 runs (6 atoms, 9×9×9 k-mesh, spin-polarised): from 16 s to 60 s (both of those: 3 steps) on 16 vCPUs, summing to 3.4 min."]}}